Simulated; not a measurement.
{"formula": "Bi2InS4F", "space_group": "C2/m", "property": "Bader charges", "method": {"name": "r²SCAN, with Bader's analysis of the density", "program": "our DFT code", "known_error": "In our tests on over 100 crystals, our DFT code's and VASP's mean charges of an element differed by 0.01 e in the median, and by about 0.3 e at most, in perchlorates, where our DFT code's match a calculation with all the electrons."}, "notes": ["Sites are numbered by element in the order of the structure's list, and are given only where an element's atoms differ by 0.05 e or more.", "A Bader charge is not an oxidation state: in a salt it's usually smaller, and in an alloy it also counts how the atoms share the space.", "Our own script averages the atoms' charges, and gives any maximum of the density on a bond between two like atoms of a non-metal or metalloid to those atoms.", "The values leave out spin–orbit coupling.", "The remaining notes are on the crystal's structure and ground state.", "Without spin–orbit coupling, the gap in r²SCAN of a compound of Pb, Bi or Po can be far wider than the real one, as it is in PbTe and Bi₂Te₃.", "With spin–orbit coupling a gap in r²SCAN is usually too narrow, so it needn't be nearer the real one than the gap without."], "caution": "The crystal's structure or ground state is in some doubt; see the notes after the results.", "structure": {"cell": {"a": 12.732, "b": 3.824, "c": 9.488, "beta": 125.86}, "sites": [["Bi", "4i", 0.1731, 0, 0.7301], ["In", "2a", 0, 0, 0], ["S", "4i", 0.2016, 0, 0.3123], ["S", "4i", 0.3849, 0, 0.0607], ["F", "2d", 0, 0.5, 0.5]], "relaxed_in": "r²SCAN", "starting_structure": "a calculated one from the Open Quantum Materials Database"}, "values": {"mean_charges_e": {"Bi": 1.48, "In": 1.44, "S": -0.89, "F": -0.82}, "charges_of_unlike_sites_e": {"S1": -0.81, "S2": -0.97}, "mean_basin_volumes_Å3": {"Bi": 22.9, "In": 14.9, "S": 27.3, "F": 17.1}}, "ground_state": {"method": "r²SCAN", "program": "our DFT code", "energy_above_hull_meV_per_atom": 65, "magnetic_order": "none"}, "notes_on_the_results": {"notes": ["The remaining notes are on the crystal's structure and ground state.", "The crystal's relaxation moved far from the starting structure."]}, "run_times": {"this_property": ["Our DFT code, r²SCAN single point with Bader charges (8 atoms, 200 k-points): 13 s on 4 vCPUs (AMD EPYC)."]}}